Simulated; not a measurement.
{"defect": "N in place of Si", "passivant": "H", "place": "3.1 Å into the Si₀.₇₅Ge₀.₂₅ from interface 1, the (001) interface of Si₀.₇₅Ge₀.₂₅ under Si", "stack": "Si₀.₇₅Ge₀.₂₅ on Si(001)", "series": ["H beside an impurity on one Si site of Si₀.₇₅Ge₀.₂₅ (at Si97) in a stack of Si₀.₇₅Ge₀.₂₅ on Si(001), by the impurity", "H beside N on the Si site of Si₀.₇₅Ge₀.₂₅ in a stack of Si₀.₇₅Ge₀.₂₅ on Si(001), by its depth at interface 1, the (001) interface of Si₀.₇₅Ge₀.₂₅ under Si"], "model": "The clean cell has 240 atoms and is 12.2 × 12.2 Å in the plane. It repeats 17 Å of Si₀.₇₅Ge₀.₂₅ and 16 Å of Si, with no vacuum. The cell is a coherent (001) superlattice of 17 Å of Si₀.₇₅Ge₀.₂₅ and 16 Å of Si, with Si's r²SCAN lattice constant in the plane (a = 5.444 Å). The Si₀.₇₅Ge₀.₂₅ is compressed by 0.9%. The alloy is quasi-random, with nearly its mean composition in each plane, and its band edges are those of a small cell that was chosen to match larger random ones'. It was built from the ideal lattices, and r²SCAN relaxed its atoms and, with the alloy ordered, its period.", "method": "Plane-wave PAW DFT in our DFT code, with waves that fade out about a cutoff of 510 eV and end at 561, the one k-point (¼, ¼, ¼) and 0.01 eV of Gaussian smearing. The meta-GGA r²SCAN and the screened hybrid HSE06 each relaxed all the atoms, at a fixed lattice. The learned potential PET-MAD, which knows no charge, relaxed 46 starts of the bare defect and 78 with the passivant, and proposed their forms. Rough neutral single points, and then the relaxed states' orbitals, suggested which charges could be stable with the Fermi level between about -0.3 and 1.1 eV on HSE06's scale below. No charge past ±4 was tried, nor past ±2 in a cell that differs from the clean one only by an O atom or an added H. r²SCAN relaxed the likeliest forms, and any that were built by rule, with the charge +1, 0 or −1 when bare and +2, +1, 0, −1 or −2 with the passivant. In each charge that the bare defect or the passivated one held, it also relaxed any new form among the lowest two that another learned potential found from those forms and 32 or more distortions. For the bare and the passivated defect that search had two rounds, whose starts and forms are counted together, repeats included. The second had more and other distortions, and handed up to twice as many forms to r²SCAN. HSE06 relaxed the lowest of them, and further starts. Each charge's lowest state was then solved again with a free spin and a search for lower electronic states. A charge counts only if it stays at the defect, and its periodic images are removed by this study's own solution of Komsa and Pasquarello's model for layered dielectrics. The single points are only of the charges that HSE06 holds. So small a cell can't show a shallow level. A layer's band edges are calculated apart, in the same functional on a k-mesh, and lined up by the potential at its inner atoms. They are the bulk material's, and lack a thin layer's confinement, though a monolayer's are those of the lone sheet. A crystal's have r²SCAN's shift from spin–orbit coupling, which nothing else has, and a glass's lie in the tails of its bands. No energy has vibrations or temperature.", "known_errors": "Against 10 measured activation energies of H₂'s reaction with dangling bonds and of the H's loss, with zero-point terms, HSE06 was 0.35 eV off on average (16% of their size). That missed our marks, but beat predicting no change between like cases. The others' mean misses were: HISS 0.36 eV (17%), r²SCAN 0.39 eV (18%). At the Si and Ge of a channel, its barriers counted from H₂ in the gas were on average 0.33 eV too low (21%), and its energies to free an H atom 0.48 eV too high (18%). Some of the measured barriers count from H₂ dissolved in the oxide, which could move that first error by 0.1 eV (6%) either way. Those are all in Si, SiGe, SiC or SiO₂, and no other material's, passivant's or step's energy was checked. r²SCAN's anharmonic X–H stretches were on average 2.6% from 12 measured ones, some of them on free surfaces. That failed our check, as it did no better between like cases than predicting no change. Against 10 measured levels of dangling bonds at Si and SiC under SiO₂, HSE06 was 0.58 eV off on average (28% of the gap). That failed our check, as it did no better between like cases than predicting no change. On Si its +1/0 levels were on average 0.31 eV too low (28%), and its 0/−1 levels 0.13 eV too high (12%). On SiC those of a C adatom over a second-layer C, which may not be the measured centre, were 2.01 eV too high (62%). Against 46 measured levels of main-group defects in bulk crystals, placed in the middle of such stacks' channels, HSE06 gave a value for 43, and was 0.13 eV off on average (7% of the gap). That missed our marks, but beat predicting no change between like cases. Against 24 measured levels of transition metals placed likewise, HSE06 was 0.18 eV off on average (13% of the gap). That passed our check. Against 7 measured valence offsets of heterojunctions, HSE06 was 0.12 eV off on average (23% of their size). That missed our marks, but beat predicting no change between like cases. HSE06's isotropic hyperfine couplings were a median of 22% from 9 measured ones. That missed our marks, but beat predicting no change between like cases. This stack's HSE06 barrier for holes from Si₀.₇₅Ge₀.₂₅ into Si, as a mean over its interfaces, is 0.04 eV (21%) over the median of 4 laboratories' measurements. A 4×4 k-mesh moved r²SCAN's formation energies of seven defects by up to 0.03 eV (about 1%) in a stack on Si that is 12 Å wide, and a Si vacancy's by 0.18 eV (about 5%) in one of 11 Å. The search for forms had one round unless the method says two, and it can miss a lower one, above all in a glass. After one round, a harder search put some charge over 0.1 eV lower in r²SCAN in 18 of 70 random defects, by 0.55 eV on average (19% of those formation energies) and up to 1.3. After two, a third round did so in 8 of 50 others, by 0.47 eV on average (23% of those formation energies) and up to 1.0. A state with fewer than two unpaired electrons had our DFT code's light search for lower electronic states, and its standard one lowered none of 180 such states. In 139 defects, VASP's r²SCAN levels on the same structures differed by 0.02 eV on average (0.8% of the first layer's HSE06 gap). In 73 cases drawn at random, a wider search from another seed found a passivated form over 0.1 eV lower in r²SCAN for 21, by up to 3.44 eV (74% of its binding energy). In 69 cases, VASP's r²SCAN binding energy on the same structures differed by 0.03 eV on average (0.5%).", "notes": ["The lone interstitial: In HSE06's charge +1 it brings the new bonds Si56–H241 and Si66–H241. In HSE06's charge −1 it brings the new bond Si62–H241.", "With the passivant: None of the other charges that were tried gave HSE06 a deep level in that range. This cell can't show a shallow level."], "conventions": "Edges, levels and orbitals count from each functional's own valence edge of Si₀.₇₅Ge₀.₂₅, where that layer comes nearest to the bare defect, though a lone interstitial inside that layer counts from the edge at its own place. A built-in field makes that edge vary with depth, which moves any energy that changes the charge. A binding energy is what it takes to remove the passivant, and a reaction energy is negative where passivation gives energy off. An energy at an edge or at mid-gap has the Fermi level there in Si₀.₇₅Ge₀.₂₅, and each defect in its lowest held charge. Atoms keep their numbers in the clean stack, added ones follow those, and z runs across the layers. Each near atom is at its periodic image nearest the defect, so a bond may cross the cell's edge. An IAO charge is an atom's charge in our DFT code's intrinsic atomic orbitals.", "band_edges_eV": {"HSE06": {"Si₀.₇₅Ge₀.₂₅": {"valence": 0.0, "conduction": 0.91}, "Si": {"valence": -0.26, "conduction": 0.87}}, "HISS": {"Si₀.₇₅Ge₀.₂₅": {"valence": 0.0, "conduction": 1.17}, "Si": {"valence": -0.28, "conduction": 1.12}}, "TASK": {"Si₀.₇₅Ge₀.₂₅": {"valence": 0.0, "conduction": 0.83}, "Si": {"valence": -0.25, "conduction": 0.76}}, "r²SCAN": {"Si₀.₇₅Ge₀.₂₅": {"valence": 0.0, "conduction": 0.57}, "Si": {"valence": -0.24, "conduction": 0.52}}, "G₀W₀ from HSE06, in the bulk crystal, on HSE06's scale, with no like correction to the defect's levels": {"known_error": "G₀W₀'s edges aren't shown to be better than the hybrids'. It has no vertex terms or vibrations, its gap of Si is 1.41 eV, or 26% over the 1.12 measured at room temperature, and a start from r²SCAN made seven crystals' gaps 6 to 15% narrower.", "Si₀.₇₅Ge₀.₂₅": {"valence": -0.55, "conduction": 0.62}, "Si": {"valence": -0.81, "conduction": 0.6}}}, "binding_energy_eV": {"against a free H atom": {"with both in charge 0": {"HSE06": 2.96, "HISS": 3.03, "r²SCAN": 2.96}, "at the valence edge": {"HSE06": 2.86, "HISS": 2.91, "r²SCAN": 2.96}, "at mid-gap": {"HSE06": 2.96, "HISS": 3.03, "r²SCAN": 2.96}, "at the conduction edge": {"HSE06": 2.64, "HISS": 2.75, "r²SCAN": 2.77}}, "against interstitial H, as found at one place 8.3 Å into the Si₀.₇₅Ge₀.₂₅": {"at the valence edge, where HSE06 gives that the charge +1": {"HSE06": 1.69, "r²SCAN": 1.91}, "at mid-gap, where HSE06 gives that the charge +1": {"HSE06": 2.25, "r²SCAN": 2.13}, "at the conduction edge, where HSE06 gives that the charge −1": {"HSE06": 1.48, "r²SCAN": 1.65}}}, "reaction_energy_at_mid-gap_eV": {"exchanging atoms with H₂ molecules": {"HSE06": -0.69, "HISS": -0.77, "r²SCAN": -0.62}}, "effect on the gap of Si₀.₇₅Ge₀.₂₅": {"bare, it has a deep level in the gap; with the passivant, it is neutral across the gap": ["HSE06", "HISS", "r²SCAN"]}, "lowest_held_charges_as_the_Fermi_level_rises_through_that_gap": {"bare": {"HSE06": ["+1", "0", "−1"], "HISS": ["+1", "0", "−1"], "TASK": ["0", "−1"], "r²SCAN": ["0", "−1"]}, "passivated": {"HSE06": ["0"], "HISS": ["0"], "r²SCAN": ["0"]}}, "charge_transition_levels_eV": {"bare": {"+1/0": {"HSE06": 0.1, "HISS": 0.12, "TASK": -0.17, "r²SCAN": -0.16}, "0/−1": {"HSE06": 0.59, "HISS": 0.89, "TASK": 0.51, "r²SCAN": 0.38}}, "passivated": "No deep level was found."}, "agreement_of_the_functionals": {"spread_of_the_binding_energy_at_mid-gap": "0.07 eV, or 2% of HSE06's binding energy", "all_give_the_reaction_with_the_elements_one_sign": true, "all_give_one_effect_on_the_gap": true}, "bare_at_mid-gap_in_HSE06": [{"charge": "0", "net_spin_moment_mu_B": 1, "atoms": [{"atom": "N241", "bonds_angstrom": {"Si82": 1.828, "Si107": 1.832, "Si102": 1.833}, "bond_angles_degrees": [117.6, 117.7, 119.7], "iao_charge": -0.96}, {"atom": "Si87", "bonds_angstrom": {"Si74": 2.313, "Si77": 2.321, "Si94": 2.324}, "bond_angles_degrees": [111.4, 112.4, 113.6], "iao_charge": -0.03, "iao_charge_in_the_clean_stack": 0.0}], "new_bonds_angstrom": {"Si82–N241": 1.83, "Si102–N241": 1.83, "Si107–N241": 1.83}, "largest_move_of_a_host_atom_angstrom": {"within 5 Å": 0.42, "beyond": 0.14}, "hirshfeld_spins": {"Si87": 0.48}, "hyperfine_couplings_MHz": [{"atom": "Si87", "isotope": "Si-29", "isotropic": -249.0, "principal_values": [-378.1, -184.6, -184.4]}, {"atom": "Si64", "isotope": "Si-29", "isotropic": -30.8, "principal_values": [-39.7, -26.9, -25.8]}, {"atom": "N241", "isotope": "N-14", "isotropic": 26.0, "principal_values": [23.4, 23.4, 31.1]}, {"atom": "Si94", "isotope": "Si-29", "isotropic": 9.3, "principal_values": [6.2, 10.0, 11.6]}], "included_correction_for_periodic_images_eV": 0.0}], "passivated_in_HSE06": [{"charge": "0", "net_spin_moment_mu_B": 0, "atoms": [{"atom": "N241", "bonds_angstrom": {"Si82": 1.823, "Si107": 1.823, "Si102": 1.823}, "bond_angles_degrees": [118.8, 118.9, 121.2], "iao_charge": -0.96}, {"atom": "H242", "bonds_angstrom": {"Si87": 1.472}, "iao_charge": -0.07}], "new_bonds_angstrom": {"Si82–N241": 1.82, "Si87–H242": 1.47, "Si102–N241": 1.82, "Si107–N241": 1.82}, "largest_move_of_a_host_atom_angstrom": {"within 5 Å": 0.43, "beyond": 0.16}, "included_correction_for_periodic_images_eV": 0.0, "near_atoms_angstrom": {"H242": [0.25, -0.73, -0.67], "N241": [-0.25, 0.73, 0.67], "Si82": [-0.6, 1.78, -0.78], "Si107": [1.39, 0.85, 1.47], "Si102": [-1.62, -0.16, 1.47], "Si87": [0.63, -1.92, -1.45], "Ge72": [-2.37, 1.23, -2.4], "Ge78": [1.13, 2.41, -2.44], "Si95": [3.37, 1.34, 0.16], "Si92": [-3.51, -1.0, 0.17], "Si117": [-1.2, -2.11, 2.84], "Si114": [2.25, -0.97, 2.82], "Si94": [1.24, -3.54, 0.11], "Si77": [-1.27, -2.42, -2.69], "Si74": [2.43, -1.2, -2.72], "Ge93": [-1.3, 3.8, 0.26], "Si118": [1.13, 2.66, 2.96], "Si112": [-2.51, 1.43, 2.96], "Si67": [1.77, 0.66, -3.97]}}], "hydrogen's_vibrations_in_r²SCAN": {"charge": "0", "stretches_with_only_that_bond's_atoms_moving_per_cm": [{"bond": "Si87–H242", "length_angstrom": 1.472, "with_H": {"harmonic": 2273, "anharmonic_fundamental": 2184}, "with_D": {"harmonic": 1635, "anharmonic_fundamental": 1590}}], "harmonic_modes_of_its_H_with_all_other_atoms_held_per_cm": [560, 569, 2239], "their_zero_point_energy_eV": {"H": 0.209, "D": 0.148}}, "higher_forms_with_the_passivant": {"charge 0": {"r²SCAN": [{"eV_higher": 0.11, "net_spin_moment_mu_B": 0, "new_bonds_angstrom": {"Si82–N241": 1.82, "Si87–N241": 1.83, "Si102–N241": 1.84, "Si107–H242": 1.47}}, {"eV_higher": 0.33, "net_spin_moment_mu_B": 0, "new_bonds_angstrom": {"Si82–H242": 1.47, "Si87–N241": 1.84, "Si102–N241": 1.83, "Si107–N241": 1.83}}, {"eV_higher": 0.63, "net_spin_moment_mu_B": 0, "new_bonds_angstrom": {"Si82–N241": 1.96, "Si102–N241": 1.94, "Si107–N241": 1.94, "N241–H242": 1.12}}, {"eV_higher": 0.72, "net_spin_moment_mu_B": 0, "new_bonds_angstrom": {"Si82–N241": 1.94, "Si87–N241": 1.94, "Si102–N241": 1.97, "N241–H242": 1.12}}, {"eV_higher": 1.17, "net_spin_moment_mu_B": 0, "new_bonds_angstrom": {"Si82–N241": 1.95, "Si87–N241": 1.97, "Si107–N241": 1.99, "N241–H242": 1.03}}, {"eV_higher": 1.59, "net_spin_moment_mu_B": 0, "new_bonds_angstrom": {"Ge78–H242": 1.72, "Si82–Si87": 2.61, "Si82–N241": 1.78, "Si82–H242": 1.61, "Si102–N241": 1.79, "Si107–N241": 1.8}, "broken_bonds_angstrom": {"Ge78–Si82": 3.29, "Si82–Ge93": 2.75}}]}}, "run_times": ["r²SCAN relaxation in our DFT code, 95 runs (240 to 241 atoms): 38 to 1,316 s each on 16 vCPUs (AMD EPYC, AMD EPYC 9755, Intel Xeon, Intel Xeon Platinum 8488C).", "search of the defect's forms with the learned potential PET-MAD, 6 runs (240 to 241 atoms): 107 to 324 s each on 16 vCPUs (AMD EPYC, Intel Xeon).", "r²SCAN single point with a search for lower states in our DFT code, 11 runs (240 to 241 atoms): 121 to 580 s each on 16 vCPUs (AMD EPYC, Intel Xeon, Intel Xeon 6975P-C).", "r²SCAN rough single points on the proposed forms in our DFT code, 18 runs (240 to 241 atoms): 20 to 295 s each on 16 vCPUs (AMD EPYC, AMD EPYC 9755, Intel Xeon).", "relaxations with a learned potential, and not DFT, 18 runs (240 to 241 atoms): 5 to 13 s each on one shared H100.", "HSE06 relaxation in our DFT code, 7 runs (240 to 241 atoms): 14 to 30 s each on one H200.", "HSE06 single point with a search for lower states in our DFT code, 4 runs (240 to 241 atoms): 34 to 51 s each on one H200.", "HSE06 relaxation in our DFT code, 6 runs (240 to 241 atoms): 267 to 708 s each on 16 vCPUs (AMD EPYC, Intel Xeon).", "HSE06 relaxation in our DFT code, 5 runs (240 to 241 atoms): 281 to 534 s each on 32 vCPUs (AMD EPYC).", "HSE06 single point with a search for lower states in our DFT code, 4 runs (240 to 241 atoms): 716 to 2,997 s each on 32 vCPUs (AMD EPYC, Intel Xeon).", "HISS single point with a search for lower states in our DFT code, 4 runs (240 to 241 atoms): 662 to 860 s each on 32 vCPUs (AMD EPYC, Intel Xeon).", "HISS single point with a search for lower states in our DFT code (240 atoms): 59 s on one H200.", "TASK single point with a search for lower states in our DFT code, 4 runs (240 atoms): 140 to 419 s each on 16 vCPUs (AMD EPYC, Intel Xeon).", "r²SCAN displacements of hydrogen in our DFT code (241 atoms): 742 s on 16 vCPUs (Intel Xeon 6975P-C)."]}